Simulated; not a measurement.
{"formula": "Rb10Se4S", "space_group": "I4/m", "property": "relaxed structure and formation energy", "method": {"name": "r²SCAN+rVV10", "program": "dft"}, "notes": ["A learned potential took the relaxation's first steps, and DFT finished it. No distortion of lower symmetry was looked for, except any that an order of spins or orbitals brings, so the crystal may be unstable against one.", "The hull is built from a list of measured and predicted phases of these elements, in the same method. Most of those were relaxed by a learned potential and then loosely by DFT, which in a few left the potential's cell as it was.", "A label such as Rb1 counts that element's sites, in the structure's order.", "The formation energy is relative to bcc Rb, trigonal Se and orthorhombic S₈.", "Our list of phases has no other structure of this formula, so none was compared.", "The gap in r²SCAN+rVV10 is typically 20 to 30% too narrow, by our tests."], "structure": {"cell": {"a": 12.529, "c": 7.926}, "sites": [["Rb", "4d", 0, 0.5, 0.25], ["Rb", "16i", 0.0984, 0.1965, 0.2452], ["Se", "8h", 0.2013, 0.3996, 0], ["S", "2a", 0, 0, 0]], "relaxed_in": "r²SCAN+rVV10", "before_relaxation": {"source": "a calculated one from the Alexandria database", "space_group": "I4/m", "cell": {"a": 12.737, "c": 8.059}, "sites": [["Rb", "4d", 0, 0.5, 0.25], ["Rb", "16i", 0.0986, 0.1968, 0.2458], ["Se", "8h", 0.2011, 0.3996, 0], ["S", "2a", 0, 0, 0]]}}, "values": {"formation_energy_eV_per_atom": -1.253, "energy_above_hull_meV_per_atom": 4, "cohesive_energy_eV_per_atom": 2.73, "band_gap_eV": 2.15, "gap_is_direct": false, "least_direct_gap_eV": 2.19, "density_g_per_cm3": 3.21, "volume_Å3_per_atom": 41.48, "magnetic_order": "none", "dimensions_of_bonding": 3, "is_polar": false, "nearest_neighbours_Å": {"Rb–S": 3.37, "Rb–Se": 3.44}, "neighbours": {"Rb1": "4 Se at 3.45 Å [RbSe₄ tetrahedron]", "Rb2": "1 S at 3.37 Å and 3 Se (1 at 3.44 and 2 at 3.45 Å) [RbSSe₃ tetrahedron]", "Se": "8 Rb (2 at 3.44 and 6 at 3.45 Å) [SeRb₈ cube]", "S": "8 Rb at 3.37 Å [SRb₈ cube]"}, "shortest_distances_of_other_pairs_Å": {"Rb–Rb": 3.89}, "lowest_mixture_of_other_formulas": [{"formula": "Rb2Se", "space_group": "Pnma", "share_of_atoms": 0.8, "formation_energy_eV_per_atom": -1.264, "structure_is_by_analogy": true}, {"formula": "Rb2S", "space_group": "Fm-3m", "share_of_atoms": 0.2, "formation_energy_eV_per_atom": -1.227, "structure_is_from": "the Materials Project"}], "energy_above_that_mixture_meV_per_atom": 4}, "notes_on_the_results": {"notes": ["The Rb₂Se in the mixture lies 3 meV per atom below a measured form, which is in space group Fm-3m (COD 1535077).", "The relaxed crystal is itself among the listed phases, one from Alexandria.", "No moments survive from a start with parallel spins.", "The band gap is indirect, from the zone-boundary point k = (1, 0, 0) to Γ. The least direct gap lies at Γ. Here k is in the reciprocal axes of the conventional cell."], "on_the_method": {"known_error": "On compounds with a large volume per atom in our tests, it missed measured formation enthalpies by 0.06 eV per atom and volumes by 1.7% on average. Its competing phases and elements may have used any of our builds. Put on one zero, their energies agreed within 0.13 meV per atom in nine of ten, but about one magnetic run in fifty ended in another state."}}, "run_times": {"relaxation_and_ground_state": ["The learned potential PET-MAD, first guess at the structure, which DFT may not use (15 atoms): 12 s on 4 vCPUs (AMD EPYC).", "r²SCAN+rVV10 single point (15 atoms, 3×3×3 k-mesh, spin-polarised): 39 s on 4 vCPUs (Intel Xeon).", "r²SCAN+rVV10 relaxation, 2 runs (15 atoms): 8 s (3×3×3 k-mesh, 4 steps) and 9 s (81 k-points, 2 steps) on 16 vCPUs (AMD EPYC).", "r²SCAN+rVV10 single point with band energies, 2 runs (15 atoms, 3×3×3 k-mesh): 6 s (bands at 25 k-points) and 9 s (bands at 27 k-points) on 16 vCPUs (AMD EPYC).", "Together these used 12 vCPU-minutes."]}}